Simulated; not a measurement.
{"reaction": "TiCl3(StBu) → TiCl3 + StBu", "what": "Loss of StBu from (tert-butanethiolato)trichlorotitanium as a radical, in the gas", "ligands": {"StBu": "tert-butanethiolato"}, "about": "Each species is calculated as one uncharged molecule in vacuum, in its lowest form found, whatever its form in a real solid, liquid or vapour. Molecules are chosen to fill series, and some have never been made.", "series": ["Loss of StBu from MCl3(StBu) as a radical, in the gas", "Loss of X from TiCl3X as a radical, in the gas"], "method": {"program": "The DFT code, in Gaussian basis sets, with all electrons and scalar relativity (X2C).", "structures": "Shapes, conformers and spins were searched with the learned potential OrbMol-v2. The lowest few of each spin were then relaxed in PBE0-D3(BJ), which also gave the harmonic vibrations. That used x2c-TZVPPall on C and H, and the energies' basis on other atoms.", "energies": "Single points on those structures, each with a search for lower electronic states, in x2c-TZVPPall (quadruple zeta from K on) with added diffuse functions, and with no counterpoise correction. Open shells are unrestricted, and so is a singlet where that lowers it. Each species has the spin that is lowest in ωB97M-V, which is the main method. ωB97M(2) is a double hybrid. Its second-order term can fail badly for a partly filled d shell, above all in the first row.", "CCSD(T)": "On restricted Hartree–Fock orbitals, in x2c-TZVPPall, plus MP2's change on going to x2c-QZVPPall with added diffuse functions. Hf to Hg instead have cc-pwCVTZ-PP and cc-pwCVQZ-PP, with core potentials. The valence is correlated, with any shells just under it, and the rest is frozen. It isn't extrapolated to a complete basis.", "thermal_terms": "An ideal gas at 1 bar, of rigid rotors with PBE0-D3(BJ)'s unscaled harmonic vibrations. The entropy of modes under about 100 cm⁻¹ is damped by Grimme's formula. Only one conformer counts, so entropies and free energies of floppy molecules are rough. All the methods share these terms, and the spin–orbit shift.", "charges_and_bond_orders": "Intrinsic charges and spin populations come from the DFT code's own form of intrinsic atomic orbitals, and bond orders are Wiberg–Mayer indices in similar orbitals.", "spin_orbit_coupling": "Only degenerate radicals' first-order lowering is counted, from their PBE0 orbitals, or for a free atom from the DFT code's built-in PBE atom."}, "check_against_measurements": "This reaction counts as unchecked, as the check had too few cases like it. On 30 measured transition metals' bond enthalpies (nearly all to F, Cl or methyl, and none of them to Zr or Hf), ωB97M-V is off by a mean of 18 kJ/mol (4.8%), and passes the marks that were set beforehand.", "check_of_the_search": "Of 139 random reactions that were searched again, with 2.5 times the effort and other random starts, 0 of 263 species and 2 of 32 saddles came out over 4 kJ/mol lower. The largest fall in a barrier was 41 kJ/mol (13%). The reaction enthalpies moved by a mean of 0.1 kJ/mol (0.04%). That leaves out 1 whose repeat hadn't ended.", "doubts": ["Some of these results are doubtful; see the notes after them."], "products_less_reactants": {"enthalpy_at_298_K_kJ_per_mol": {"ωB97M-V": 240.3, "PBE0-D3(BJ)": 260.5, "r²SCAN-D4": 288.2, "ωB97M(2)": 277.0, "CCSD(T)": 276.4}, "agreement": "The 5 values agree on its sign. They span 48 kJ/mol, or 20% of ωB97M-V's.", "its_parts_kJ_per_mol": {"ωB97M-V electronic energy": 249.8, "spin–orbit shift": -2.2, "PBE0-D3(BJ) zero-point energy": -8.0, "heating to 298 K": 0.8}, "PBE0-D3(BJ)_entropy_at_298_K_J_per_mol_K": 177, "ωB97M-V_Gibbs_energy_at_1_bar_kJ_per_mol": {"298 K": 187, "500 K": 149, "700 K": 112}, "D3(BJ)_dispersion's_part_of_PBE0's_value_kJ_per_mol": 23.4}, "the_broken_bond_in_PBE0-D3(BJ)": {"ligand": "StBu", "distances_Å": {"Ti–S": 2.227}, "bond_order": 1.24, "relaxed_force_constant_N_per_m": 226, "ligand's_intrinsic_charge_e": -0.12, "ligand's_Bader_charge_e": -0.33, "electronic_energy_to_part_the_unrelaxed_fragments_kJ_per_mol": 296, "their_relaxation_afterwards_kJ_per_mol": {"the rest": -24, "the ligand": -3}}, "ceilings_on_the_rate": {"method": "A rough ceiling, as no path was searched: the equilibrium constant, times the rate at which the two products would rejoin if every collision of hard spheres 5 Å across did so, and at most kT/h. A barrier to rejoining, a change of spin or the need to line up makes the real rate lower, perhaps by powers of ten. It's the forward rate alone, in the high-pressure limit, so a small molecule at a reactor's pressure can be far slower, and a surface far faster. The rates aren't checked against measurements, and an error of 10 kJ/mol changes one 8-fold at 300 °C. The methods share their entropies, whose error can be tenfold too, and isn't in the spread.", "200 °C": {"log10_of_the_rate_per_s": {"ωB97M-V": -7.4, "PBE0-D3(BJ)": -9.6, "r²SCAN-D4": -12.6, "ωB97M(2)": -11.4, "CCSD(T)": -11.3}, "spread_across_methods_in_powers_of_ten": 5.3, "in_ωB97M-V": {"set_by": "the products' parting", "ΔH_kJ_per_mol": 238, "log10_of_the_prefactor_of_exp(−ΔH/RT)_per_s": 19.0}}, "300 °C": {"log10_of_the_rate_per_s": {"ωB97M-V": -2.7, "PBE0-D3(BJ)": -4.6, "r²SCAN-D4": -7.1, "ωB97M(2)": -6.1, "CCSD(T)": -6.0}, "spread_across_methods_in_powers_of_ten": 4.4, "in_ωB97M-V": {"set_by": "the products' parting", "ΔH_kJ_per_mol": 237, "log10_of_the_prefactor_of_exp(−ΔH/RT)_per_s": 18.9}}, "400 °C": {"log10_of_the_rate_per_s": {"ωB97M-V": 0.5, "PBE0-D3(BJ)": -1.0, "r²SCAN-D4": -3.2, "ωB97M(2)": -2.3, "CCSD(T)": -2.3}, "spread_across_methods_in_powers_of_ten": 3.7, "in_ωB97M-V": {"set_by": "the products' parting", "ΔH_kJ_per_mol": 236, "log10_of_the_prefactor_of_exp(−ΔH/RT)_per_s": 18.9}}}, "species": [{"species": "TiCl3(StBu)", "name": "(tert-butanethiolato)trichlorotitanium", "formula": "C4H9Cl3STi", "spin": "singlet", "starts_relaxed": {"by the learned potential": 24, "by DFT, until clearly higher": 2}, "in_PBE0-D3(BJ)": {"bonds_to_the_centre": [{"ligand": "Cl", "count": 2, "distances_Å": {"Ti–Cl": 2.185}, "bond_order": 0.99, "relaxed_force_constant_N_per_m": 245, "ligand's_intrinsic_charge_e": -0.35}, {"ligand": "Cl", "count": 1, "distances_Å": {"Ti–Cl": 2.17}, "bond_order": 1.07, "relaxed_force_constant_N_per_m": 259, "ligand's_intrinsic_charge_e": -0.31}, {"ligand": "StBu", "count": 1, "distances_Å": {"Ti–S": 2.227}, "bond_order": 1.24, "relaxed_force_constant_N_per_m": 226, "ligand's_intrinsic_charge_e": -0.12}], "angles_degrees": {"Cl–Ti–Cl": [110, 111, 112], "Cl–Ti–S": [104, 109, 111]}, "centre's_charge_e": {"intrinsic": 1.13, "Bader": 1.99}, "dipole_moment_D": 3.33, "highest_filled_level_eV": -7.69, "orbital_gap_eV": 4.36, "zero_point_energy_kJ_per_mol": 336.6, "entropy_at_298_K_J_per_mol_K": 486, "strongest_harmonic_infrared_bands_[cm⁻¹,km/mol]": [[488, 271], [504, 119], [1176, 112], [3047, 55], [3123, 41]], "atoms_Å": "Ti 0.000 0.000 0.000; Cl -1.101 -1.781 -0.625; Cl 1.878 0.131 -1.110; Cl -1.216 1.783 -0.233; C 1.600 -2.557 1.653; C 1.738 -1.352 2.566; C 1.480 -1.749 4.012; C 3.100 -0.697 2.418; S 0.440 -0.063 2.183; H 1.816 -2.305 0.613; H 0.602 -2.989 1.707; H 2.322 -3.318 1.962; H 0.498 -2.208 4.129; H 1.544 -0.889 4.680; H 2.237 -2.477 4.318; H 3.279 -0.379 1.392; H 3.195 0.170 3.073; H 3.873 -1.420 2.692"}}, {"species": "TiCl3", "name": "titanium trichloride", "formula": "Cl3Ti", "spin": "doublet", "⟨S²⟩_in_ωB97M-V": 0.753, "starts_relaxed": {"by the learned potential": 16, "by DFT, until clearly higher": 5}, "in_PBE0-D3(BJ)": {"bonds_to_the_centre": [{"ligand": "Cl", "count": 3, "distances_Å": {"Ti–Cl": 2.19}, "bond_order": 0.99, "relaxed_force_constant_N_per_m": 248, "ligand's_intrinsic_charge_e": -0.4}], "angles_degrees": {"Cl–Ti–Cl": [120]}, "centre's_charge_e": {"intrinsic": 1.18, "Bader": 1.81}, "centre's_intrinsic_spin_population": 1.08, "dipole_moment_D": 0.0, "highest_filled_level_eV": -7.67, "orbital_gap_eV": 4.49, "zero_point_energy_kJ_per_mol": 9.9, "entropy_at_298_K_J_per_mol_K": 333, "strongest_harmonic_infrared_bands_[cm⁻¹,km/mol]": [[503, 340]], "atoms_Å": "Ti 0.000 0.000 0.000; Cl 0.498 -2.129 0.122; Cl -1.982 0.623 -0.694; Cl 1.484 1.506 0.572"}}, {"species": "StBu", "name": "tert-butanethiyl radical", "formula": "C4H9S", "smiles": "CC(C)(C)[S]", "spin": "doublet", "⟨S²⟩_in_ωB97M-V": 0.753}], "notes_on_the_results": {"doubts": ["ωB97M-V's reaction energy is 36 kJ/mol below CCSD(T)'s 286 (both electronic), so the main value is unsure."]}, "run_times": ["search over shapes, conformers and spins, with the learned potential OrbMol-v2, 3 runs (4 to 18 atoms): 17 to 85 s each on 4 vCPUs (AMD EPYC).", "PBE0-D3(BJ) relaxations and vibrations, in the DFT code (18 atoms): 261 s on 8 vCPUs (AMD EPYC).", "single points in four functionals, with PBE0's charges and bond orders, in the DFT code (18 atoms): 265 s on 8 vCPUs (AMD EPYC).", "PBE0-D3(BJ) relaxations and vibrations, in the DFT code, 2 runs (4 to 14 atoms): 130 to 280 s each on 4 vCPUs (AMD EPYC).", "single points in four functionals, with PBE0's charges and bond orders, in the DFT code, 2 runs (4 to 14 atoms): 59 to 138 s each on 4 vCPUs (AMD EPYC).", "CCSD(T) in a triple-zeta basis, and MP2 in a quadruple-zeta one, in the DFT code (18 atoms): 713 s on 32 vCPUs (Intel Xeon).", "CCSD(T) in a triple-zeta basis, and MP2 in a quadruple-zeta one, in the DFT code (4 atoms): 104 s on 8 vCPUs (AMD EPYC).", "CCSD(T) in a triple-zeta basis, and MP2 in a quadruple-zeta one, in the DFT code (14 atoms): 287 s on 16 vCPUs (AMD EPYC).", "PBE0-D3(BJ) single points of the two unrelaxed fragments, in the DFT code (4 atoms): 12 s on 8 vCPUs (AMD EPYC)."]}